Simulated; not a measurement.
{"formula": "Na3PmTb2Te6", "space_group": "C2/m", "property": "relaxed structure and formation energy", "method": {"name": "r²SCAN+rVV10", "program": "our DFT code"}, "notes": ["A learned potential took the relaxation's first steps, and DFT finished it. No distortion of lower symmetry was looked for, except any that an order of spins or orbitals brings, so the crystal may be unstable against one.", "The values with spin–orbit coupling rest on a further run, with no atom moved. All the others leave it out. In our tests on six compounds, our DFT code and VASP differed by 0.01 eV per atom on average in the coupling's effect on the formation energy.", "The hull is built from a list of measured and predicted phases of these elements, in the same method. Most of those were relaxed by a learned potential and then loosely by DFT, which in a few left the potential's cell as it was.", "The density takes Pm's mass number as 145.", "A label such as Na1 counts that element's sites, in the structure's order.", "The formation energy is relative to bcc Na, double hcp Pm, hcp Tb (taken without spin, though weak 5d moments would lower that metal by about 20 meV per atom in r²SCAN with 4f frozen) and trigonal Te.", "Our list of phases has no other structure of this formula, so none was compared.", "Pm and Tb are calculated as trivalent, with their 4f electrons held in the core, so those moments and levels are left out. Their PAW files are pslibrary's, regenerated with an added f projector that was set by agreement with VASP.", "Holding 4f in the core leaves false steps in formation energy from one lanthanide to the next. The energy above the hull mostly cancels these steps. A frozen 4f shell overstates the lanthanides' contraction. In our r²SCAN tests against measured cells, insulators' volumes were typically 2% too large with Pr or Nd and 1 to 2% too small with Dy to Tm, against 0.5% too large with Y, La or Lu.", "Promethium has no stable isotope, so this crystal is radioactive.", "The gap in r²SCAN+rVV10 is typically 20 to 30% too narrow, by our tests.", "With spin–orbit coupling a gap in r²SCAN+rVV10 is usually too narrow, so it needn't be nearer the real one than the gap without.", "Its values with spin–orbit coupling are our DFT code's without it, plus the changes that VASP finds in r²SCAN, since our DFT code can't add it with our PAW files that hold 4f electrons in the core."], "values": {"formation_energy_eV_per_atom": -1.576, "energy_above_hull_meV_per_atom": 1, "band_gap_eV": 1.4, "gap_is_direct": false, "least_direct_gap_eV": 1.99, "density_g_per_cm3": 5.68, "volume_Å3_per_atom": 31.59, "magnetic_order_without_4f_moments": "none", "formation_energy_with_spin_orbit_eV_per_atom": -1.562, "band_gap_with_spin_orbit_eV": 1.1, "least_direct_gap_with_spin_orbit_eV": 1.86, "dimensions_of_bonding": 3, "is_polar": false, "nearest_neighbours_Å": {"Tb–Te": 3.09, "Pm–Te": 3.14, "Na–Te": 3.18}, "neighbours": {"Na1": "6 Te (2 at 3.18 and 4 at 3.23 Å) [NaTe₆ octahedron, angles 87 to 93°]", "Na2": "6 Te (2 at 3.20, 2 at 3.21 and 2 at 3.23 Å) [NaTe₆ octahedron, angles 86 to 94°]", "Pm": "6 Te at 3.14 Å [PmTe₆ octahedron]", "Tb": "6 Te (4 at 3.09 and 2 at 3.10 Å) [TbTe₆ octahedron]", "Te1": "2 Tb at 3.10 Å, 1 Pm at 3.14 Å and 3 Na (1 at 3.18 and 2 at 3.21 Å)", "Te2": "2 Tb at 3.09 Å, 1 Pm at 3.14 Å and 3 Na (1 at 3.20 and 2 at 3.23 Å)"}, "lowest_mixture_of_other_formulas": [{"formula": "NaTbTe2", "space_group": "R-3m", "share_of_atoms": 0.667, "formation_energy_eV_per_atom": -1.575, "structure_is_by_analogy": true}, {"formula": "NaPmTe2", "space_group": "R-3m", "share_of_atoms": 0.333, "formation_energy_eV_per_atom": -1.58, "structure_is_by_analogy": true}], "energy_above_that_mixture_meV_per_atom": 1}, "structure": {"cell": {"a": 7.676, "b": 13.294, "c": 7.858, "beta": 109}, "sites": [["Na", "2a", 0, 0, 0], ["Na", "4g", 0, 0.3351, 0], ["Pm", "2d", 0, 0.5, 0.5], ["Tb", "4h", 0, 0.1669, 0.5], ["Te", "4i", 0.2408, 0, 0.738], ["Te", "8j", 0.2487, 0.3308, 0.7381]], "relaxed_in": "r²SCAN+rVV10", "before_relaxation": {"source": "a calculated one from the Alexandria database", "space_group": "C2/m", "cell": {"a": 7.741, "b": 13.408, "c": 7.997, "beta": 108.84}, "sites": [["Na", "2a", 0, 0, 0], ["Na", "4g", 0, 0.3348, 0], ["Pm", "2d", 0, 0.5, 0.5], ["Tb", "4h", 0, 0.1669, 0.5], ["Te", "4i", 0.2398, 0, 0.7345], ["Te", "8j", 0.2474, 0.3309, 0.7346]]}}, "notes_on_the_results": {"notes": ["Through its 6 Te, each Na shares edges with 6 Na, 2 Pm and 4 Tb, and corners with 2 Pm and 4 Tb. Through its 6 Te, Pm shares edges with 6 Na and 6 Tb, and corners with 6 Na. Through its 6 Te, Tb shares edges with 6 Na, 3 Pm and 3 Tb, and corners with 6 Na.", "No moments survive from a start with parallel spins.", "The band gap is indirect, from Γ to the zone-boundary point k = (0, 1, 0). The least direct gap lies at a point near k = (0.01, 0.8, −0.01). Here k is in the reciprocal axes of the conventional cell.", "In VASP's r²SCAN, the gap with spin–orbit coupling is 1.13 eV, against 1.43 eV without it. Its band edges weren't searched for again with spin–orbit coupling, so its gap with that may be too wide."], "on_the_method": {"known_error": "On compounds with a large volume per atom in our tests, it missed measured formation enthalpies by 0.06 eV per atom and volumes by 1.7% on average. Its competing phases and elements may have used any of our builds. Put on one zero, their energies agreed within 0.13 meV per atom in nine of ten, but about one magnetic run in fifty ended in another state."}}, "run_times": {"relaxation_and_ground_state": ["The learned potential PET-OMat, first guess at the structure, which DFT may not use (12 atoms): 13 s on 4 vCPUs (AMD EPYC).", "Our DFT code, r²SCAN+rVV10 single point (12 atoms, 3×3×3 k-mesh, spin-polarised): 24 s on 4 vCPUs (Intel Xeon).", "Our DFT code, r²SCAN+rVV10 single point (12 atoms, 96 k-points): 10 s on 16 vCPUs (Intel Xeon).", "Our DFT code, r²SCAN+rVV10 relaxation (12 atoms, 3×3×3 k-mesh, 5 steps): 6 s on 16 vCPUs (AMD EPYC).", "Our DFT code, r²SCAN+rVV10 single point with band energies, 2 runs (12 atoms, 3×3×3 k-mesh): 12 s (bands at 48 k-points) and 13 s (bands at 72 k-points) on 16 vCPUs (Intel Xeon).", "Our DFT code, r²SCAN+rVV10 single point with band energies (12 atoms, 3×3×3 k-mesh, bands at 15 k-points): 16 s on 4 vCPUs (Intel Xeon)."]}}